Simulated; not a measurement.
{"formula": "La3YSe4", "space_group": "Cmmm", "property": "optical response and colour of a metal", "method": {"name": "r²SCAN+rVV10", "program": "dft", "known_error": "In our tests on 21 metals, its reflectance near 633 nm missed the measured one by 4 percentage points in the median, but by 19 to 28 in copper, TiN and AuAl₂, and in an earlier test by 38 in VN."}, "notes": ["The spectrum is that of independent particles, without local fields or spin–orbit coupling. The free electrons' damping isn't calculated, but taken as 0.1 eV. The transitions between bands are smeared by 0.1 eV, and their lifetimes, which would smooth peaks and dips, are left out.", "A reflectance is a flat surface's at normal incidence, and the colour is that of its mirror reflection in daylight. They and ε are means over polarisations. The film is free-standing and has that mean ε, and the sunlight is AM1.5G. The sphere is far smaller than the wavelength, and a value for a range is a mean over photon energy. The dip is the lowest clear local minimum from 390 to 750 nm, and its place is only rough.", "r²SCAN+rVV10 misplaces the f levels of La, so the transitions from or to them are unreliable.", "The lowest plasmon is taken as the first energy at which ε₁ rises through zero with an ε₂ under 2, or under 5 if that zero is sharp. The strongest peak of energy loss can lie far higher. Over 8 eV ε₁ often grazes zero, so the plasmon can be many eV wide, and another zero could have counted. Its energy hasn't been tested against measurement."], "structure": {"cell": {"a": 8.504, "b": 12.006, "c": 4.227}, "sites": [["La", "2a", 0, 0, 0], ["La", "4f", 0.25, 0.25, 0.5], ["Y", "2b", 0.5, 0, 0], ["Se", "4h", 0.2639, 0, 0.5], ["Se", "4i", 0, 0.2573, 0]], "relaxed_in": "r²SCAN+rVV10", "starting_structure": "a calculated one from the Alexandria database"}, "values": {"unscreened_plasma_energy_of_free_electrons_eV": 5.18, "least_unscreened_plasma_energy_over_polarisations_eV": 5.1, "polarisation_of_plasmon_and_onset": "none, as they are those of the mean ε", "lowest_plasmon_eV": 11.54, "interband_onset_eV": null, "reflectance_percent": {"450 nm": 16, "550 nm": 31, "633 nm": 46, "650 nm": 52}, "permittivity_at_633_nm": {"ε1": -2.1, "ε2": 2.8}, "dip_in_reflectance": {"wavelength_nm": 400, "reflectance_percent": 7}, "interband_ε2": {"0.5 eV": 13, "0.75 eV": 5.0, "1 eV": 2.7, "1.25 eV": 2.2, "1.5 eV": 2.3, "2 eV": 2.5, "3 eV": 1.5, "5 eV": 6.7}, "plasmonic_quality_−ε1/ε2_at_633_nm": 0.75, "colour_CIELAB": {"L*": 63, "a*": 3, "b*": 25, "C*": 25}, "sunlight_absorbed_by_an_opaque_piece_percent": 40, "daylight_through_a_10_nm_film_percent": 70, "width_of_hyperbolic_range_eV": 0.0, "absorption_of_a_small_sphere_in_water_um2_per_um3": {"400 to 700 nm": 40, "700 to 1350 nm": 15}, "mean_interband_ε2_from_800_to_2500_nm": 4.0}, "ground_state": {"method": "r²SCAN+rVV10", "program": "dft", "energy_above_hull_meV_per_atom": 11, "magnetic_order": "none"}, "notes_on_the_results": {"notes": ["The free electrons' plasma energy is 5.18 eV (5.3 along a, 5.2 along b and 5.1 along c). The mean ε₁ first rises through zero at 2.61 eV, but with an ε₂ of 2.6 that is too damped to count as a plasmon. With such a loss a zero counts only if its width is under a fifth of its energy, and this one's width is 1.68 eV. The lowest zero that is sharp, or has little loss, is the plasmon at 11.54 eV.", "Up to 8 eV, the mean ε₂ of the transitions between bands has local peaks of 3.4 at 2.3 eV and 9.3 at 6.0 eV. It is already over 1 at 0.3 eV, the lowest energy that is looked at, so no onset is given. A clear window, in which it stays under 1 just above the plasmon, is looked for only where the plasmon lies under 5 eV.", "Between 0.5 and 5 eV, a small sphere of it in water absorbs with its most prominent peak at 1.84 eV, where its cross-section for each volume is 73 μm² per μm³ and ε is −3.4 + 2.5i. The sphere's plasmon needs ε₁ near −3.5 and a small ε₂.", "From 7.42 eV to 7.70 eV, ε₁ is negative for one polarisation and positive for another, and that is the widest of several such stretches. But to count as hyperbolic it has to be larger in size than ε₂ in both, and no such range is 0.05 eV wide. Within that stretch it comes nearest at 7.63 eV, where ε is 0.75 + 8.4i along a, −0.61 + 7.3i along b and 0.59 + 8.0i along c."]}, "run_times": {"this_property": ["r²SCAN+rVV10 single point with independent-particle optics (8 atoms, 250 k-points, 157 bands, k·p interpolation between the k-points): 2.2 min on 4 vCPUs (AMD EPYC)."]}}